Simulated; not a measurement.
{"formula": "CoNiAs", "space_group": "Amm2", "property": "relaxed structure and formation energy", "method": {"name": "r²SCAN", "program": "dft", "known_error": "On magnetic metals in our tests, it missed measured formation enthalpies by 0.08 eV per atom and volumes by 2% on average. Its competing phases and elements may have used any of our builds. Put on one zero, their energies agreed within 0.13 meV per atom in nine of ten, but about one magnetic run in fifty ended in another state."}, "notes": ["A learned potential took the relaxation's first steps, and DFT finished it. No distortion of lower symmetry was looked for, except any that an order of spins or orbitals brings, so the crystal may be unstable against one.", "The hull is built from a list of measured and predicted phases of these elements, in the same method. Most of those were relaxed by a learned potential and then loosely by DFT, which in a few left the potential's cell as it was.", "In our tests the cohesive energies of 22 transition metals missed by 0.4 eV per atom on average, and a compound carries its elements' errors in proportion.", "The states at the Fermi level are averaged over about 0.1 eV.", "A label such as Co1 counts that element's sites, in the structure's order.", "r²SCAN puts the magnetic metals Cr, Fe and Co too low in energy beside many of their compounds, so one that has been made can seem unstable, most of all where that element is among its competing phases. In our tests, the formation energies of CoSb, Co₂P, Zr₂Co, HfCo₂, FeGe, FeSi and Cr₃Si lay about 0.1 to 0.2 eV per atom above measured ones, but those of Pt's alloys with Cr or Fe (CrPt₃, FePt, FePt₃ and Fe₃Pt) lay about as far below.", "r²SCAN can give a metal moments that are too large, or that the real one lacks, and can choose the wrong order."], "values": {"formation_energy_eV_per_atom": -0.104, "energy_above_hull_meV_per_atom": 112, "cohesive_energy_eV_per_atom": 4.19, "band_gap_eV": 0.0, "states_at_fermi_level_per_eV_per_atom": 0.34, "unenhanced_sommerfeld_coefficient_mJ_per_K2_per_mol_of_atoms": 0.79, "density_g_per_cm3": 8.73, "volume_Å3_per_atom": 12.2, "magnetic_order": "antiferromagnetic", "kind_of_order_is_decided_in_this_method": true, "net_moment_μB_per_formula_unit": 0.0, "dimensions_of_bonding": 3, "is_polar": true, "nearest_neighbours_Å": {"Ni–As": 2.26, "Co–As": 2.41}, "neighbours": {"Co1": "5 As (1 at 2.41 and 4 at 2.55 Å), 6 Ni (4 at 2.71 and 2 at 2.76 Å) and 2 Co at 3.04 Å", "Co2": "5 As (1 at 2.41, 2 at 2.46 and 2 at 2.62 Å), 6 Ni (2 at 2.70, 2 at 2.73 and 2 at 2.80 Å) and 1 Co at 3.04 Å", "Ni1": "4 As (2 at 2.26 and 2 at 2.33 Å), 2 Ni at 2.68 Å and 6 Co (2 at 2.76 and 4 at 2.80 Å) [NiAs₄ tetrahedron, angles 98 to 115°]", "Ni2": "4 As (1 at 2.26, 1 at 2.31 and 2 at 2.33 Å), 2 Ni at 2.59 and 2.68 Å and 6 Co (2 at 2.70, 2 at 2.71 and 2 at 2.73 Å) [NiAs₄ tetrahedron, angles 98 to 116°]", "As1": "6 Ni at 2.33 Å and 3 Co at 2.41 Å [AsNi₆Co₃ tricapped trigonal prism]", "As2": "3 Ni (2 at 2.26 and 1 at 2.31 Å) and 6 Co (2 at 2.46, 2 at 2.55 and 2 at 2.62 Å)"}, "lowest_mixture_of_other_formulas": [{"formula": "Ni11As8", "space_group": "P4_12_12", "share_of_atoms": 0.576, "formation_energy_eV_per_atom": -0.309, "structure_is_from": "the Materials Project"}, {"formula": "Co", "share_of_atoms": 0.288}, {"formula": "CoAs2", "space_group": "P2_1/c", "share_of_atoms": 0.136, "formation_energy_eV_per_atom": -0.277, "structure_is_from": "the Materials Project"}], "energy_above_that_mixture_meV_per_atom": 112}, "structure": {"cell": {"a": 3.513, "b": 10.289, "c": 6.078}, "sites": [["Co", "2a", 0, 0, 0], ["Co", "4d", 0, 0.208, 0.4221], ["Ni", "2b", 0.5, 0, 0.3503], ["Ni", "4e", 0.5, 0.126, 0.7366], ["As", "2a", 0, 0, 0.6028], ["As", "4e", 0.5, 0.1673, 0.1098]], "relaxed_in": "r²SCAN", "before_relaxation": {"source": "a calculated one from the Materials Project", "space_group": "P-62m", "cell": {"a": 6.096, "c": 3.404}, "sites": [["Co", "3f", 0.391, 0, 0], ["Ni", "3g", 0.7384, 0, 0.5], ["As", "1a", 0, 0, 0], ["As", "2d", "1/3", "2/3", 0.5]]}}, "notes_on_the_results": {"notes": ["The crystal's relaxation began in space group P-62m with 9 atoms in the primitive cell, and didn't keep that symmetry.", "Through its 5 As, each Co shares edges with 6 Co and 6 Ni, and corners with 10 Co (Co–As–Co 117 to 139°) and 6 Ni. Through its 4 As, each Ni shares edges with 6 Co and 2 Ni, and corners with 6 Co and 10 Ni (Ni–As–Ni 98 to 143°).", "The formation energy is relative to ferromagnetic fcc Co (lower in r²SCAN than its usual form), ferromagnetic fcc Ni and black As (not its usual form).", "Another structure of this formula, one from OQMD in space group P4/nmm, lies 40 meV per atom below the crystal. That structure has a formation energy of −0.144 eV per atom and 12.2 Å³ per atom, and is listed with 6 atoms in its primitive cell. On its own mesh of k-points, that structure's gap is zero in r²SCAN."]}, "run_times": {"relaxation_and_ground_state": ["r²SCAN single point, 10 runs (9 atoms): from 8 s (576 k-points, light settings) to 43 s (588 k-points, spin-polarised, light settings) on 4 vCPUs (AMD EPYC), summing to 3.5 min.", "r²SCAN single point, 13 runs: from 15 s (18 atoms, 288 k-points, light settings) to 50 s (18 atoms, 384 k-points, spin-polarised) on 16 vCPUs (AMD EPYC), summing to 6.9 min.", "r²SCAN relaxation (9 atoms, 396 k-points, 5 steps): 22 s on 4 vCPUs (AMD EPYC).", "r²SCAN relaxation, 2 runs (spin-polarised): 31 s (9 atoms, 396 k-points, 6 steps) and 75 s (18 atoms, 180 k-points, 7 steps) on 16 vCPUs (AMD EPYC).", "r²SCAN single point (9 atoms, 112 k-points, spin-polarised): 3.6 min on 4 vCPUs (AMD EPYC).", "r²SCAN single point with band energies (18 atoms, 384 k-points, bands at 188 k-points, spin-polarised): 1.9 min on 16 vCPUs (AMD EPYC).", "Together these used 3.3 vCPU-hours."]}}